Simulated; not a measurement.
{"formula": "VFe6Ge", "space_group": "P4/mmm", "property": "orbital make-up of the electronic states", "method": {"name": "r²SCAN, with Löwdin's projections of the states", "program": "our DFT code", "known_error": "In our tests on 61 crystals, our DFT code and VASP agreed within 0.05 eV on a centre and 1 point on a share nine times in ten, but another choice of orbitals often changes a share by 10 to 60% of itself, and typically moves a centre by 0.1 eV, or by 0.3 for an early metal's d and 0.7 for a metal's p."}, "notes": ["Our DFT code projects the states on free atoms' orbitals, made orthogonal by Löwdin's method, and our own script averages over energy, so counts and shares are approximate.", "A shell's centre is the mean energy of the middle 80% of its filled states, over all its element's atoms, and its marks are the means around their 10% and 90% points. Its count includes its share of the bonds, so a formally empty shell has one too.", "Energies are from the Fermi level, and states are counted down to −12 eV, or −17 for V 3d, Ge 4s and Ge 4p. A shell may have gaps between its marks, so its centre is a mean and needn't be a level. Weight in a distant band can pull a mark far out, and the centre too.", "Densities of states are of both spins, and are converged to about 5%, except beside narrow peaks and in dips. Those at the Fermi level are averaged over about 0.1 eV, so beside a steep edge they take in its tail.", "The rest of the states lies in shells that aren't named, such as most elements' outer s, or in no orbital, as between the atoms. Most metals' empty p shells aren't projected on, so their neighbours' counts and shares take in part of that weight.", "The remaining notes are on the crystal's structure and ground state.", "r²SCAN puts the magnetic metals Cr, Fe and Co too low in energy beside many of their compounds, so one that has been made can seem unstable, most of all where that element is among its competing phases.", "r²SCAN can give a metal moments that are too large, or that the real one lacks, and can choose the wrong order."], "structure": {"cell": {"a": 4.087, "c": 5.755}, "sites": [["V", "1a", 0, 0, 0], ["Fe", "1b", 0, 0, 0.5], ["Fe", "1c", 0.5, 0.5, 0], ["Fe", "4i", 0, 0.5, 0.2465], ["Ge", "1d", 0.5, 0.5, 0.5]], "relaxed_in": "r²SCAN", "starting_structure": "a calculated one from the Open Quantum Materials Database"}, "values": {"filled_shells": {"V 3d": {"electrons_per_atom": 3.9, "centre_eV": -2.71, "lower_mark_eV": -4.4, "upper_mark_eV": -1.0}, "Fe 3d": {"electrons_per_atom": 6.8, "centre_eV": -2.75, "lower_mark_eV": -4.7, "upper_mark_eV": -1.1}, "Ge 4s": {"electrons_per_atom": 1.5, "centre_eV": -10.12, "lower_mark_eV": -11.4, "upper_mark_eV": -4.7}, "Ge 4p": {"electrons_per_atom": 3.4, "centre_eV": -4.61, "lower_mark_eV": -6.9, "upper_mark_eV": -1.4}}, "states_at_the_fermi_level_per_eV_per_atom": 0.78, "mean_states_per_eV_per_atom_in_ranges_from_the_fermi_level": {"−1.5 to 0 eV": 0.82, "−0.3 to 0 eV": 0.61, "0 to 0.3 eV": 0.75, "0 to 1.5 eV": 0.82}, "shares_at_the_fermi_level_percent": {"Fe 3d": 79, "V 3d": 7, "Ge 4p": 3, "Ge 4s": 1, "the rest": 11}, "states_at_the_fermi_level_per_eV_per_atom_of_its_element": {"V 3d": 0.42, "Fe 3d": 0.82, "Ge 4s": 0.038, "Ge 4p": 0.2}}, "ground_state": {"method": "r²SCAN", "program": "our DFT code", "energy_above_hull_meV_per_atom": 48, "magnetic_order": "ferrimagnetic"}, "notes_on_the_results": {"notes": ["Within 1.5 eV of the Fermi level the density of states, per eV and atom and averaged over about 0.1 eV, is highest (1.48) at −1.30 eV. Within 1.5 eV of the Fermi level it is lowest (0.28) at −0.45 eV."]}, "run_times": {"this_property": ["Our DFT code, r²SCAN single point with density of states (8 atoms, 486 k-points, 3,072-point k-mesh for the density of states, spin-polarised): 30 s on 16 vCPUs (AMD EPYC)."]}}